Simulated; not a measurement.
{"title": "Selective deposition: binding and first reactions of MoOCl₄ [tetrachlorooxomolybdenum] on TiN(111), with a full layer of NH in the places of the next N", "notation": "A star marks what is bound to the surface.", "series": [{"series": "Selective deposition: MoOCl₄ [tetrachlorooxomolybdenum] on each surface", "what_changes": "the surface"}, {"series": "Selective deposition: each precursor on TiN(111), with a full layer of NH in the places of the next N", "what_changes": "the precursor"}], "method": {"slab": "The slab was cut from the bulk crystal, with 7 atomic layers, of which 4 are Ti. The lowest 3 are held at the bulk's places. A held layer of O covers its back. For this record DFT relaxed all but the 48 held atoms of the slab's 120 (Ti₄₈N₄₈H₁₂O₁₂), in a periodic cell of 10.35 by 10.35 Å at 120° (0.93 nm²) that is 30 Å high.", "dft": "Plane-wave PAW DFT, with a cutoff of 540 eV (around which the plane waves fade out), a 3×3 mesh of k-points shifted from Γ by 0.5 and 0.5 of a step, Gaussian smearing of 0.2 eV and a dipole correction. Each gas is one molecule in a box, at the same cutoff. Structures were converged on r²SCAN+rVV10's own forces, to 0.03 eV/Å unless a doubt says otherwise, by our optimiser, in which a learned potential only chooses the next point. Each energy is then a single point with a search for lower electronic states, magnetic ones included. The values in optB88-vdW, rev-vdW-DF2 and RPBE are such single points on r²SCAN+rVV10's structures, and not those methods' own minima or saddles. RPBE has no dispersion term, so can put a state that dispersion binds, as it does a large adsorbed molecule, far too high.", "search_for_poses": "Poses of the whole molecule were proposed by the learned potential PET-MAD-S 1.6.0 and another learned potential, from 208 starts and by brief heating. DFT relaxed 6 of the lowest. The bound state is the lowest that stayed whole, of those and of the reactions' own starts, and a lower one may exist.", "search_for_reactions": "The sorts of reaction were chosen by rule, from the molecule's groups and the face's sites. Each was searched with the potential PET-MAD (PET-MAD-S 1.6, learned from r²SCAN without spin), with D3(BJ) added, from many docked starts at a few sites of each kind and from the lowest poses, by climbing from half-made bonds and by driving them. DFT followed the likeliest paths of the likeliest sorts, going by their tops and by how firmly their products are held. A product is its own path's, and a lower one may lie at another site. A saddle has a negative curvature in DFT, and was followed down on both sides. No barrier was searched for between the gas, the bound state and a path's own start. A lower path, or another reaction altogether, may exist.", "warnings": "The optimiser's points go through the program's interface for dynamics, which can warn of a trajectory's energy whenever the search jumps to an unrelated structure. A real change of electronic state at a given structure shows against its single point, and is then listed as a doubt.", "states": "All of these are r²SCAN+rVV10's, unless a key names another method. An atom's number is its place in the cell, and a bonded neighbour is any atom within about 1.3 times the sum of the covalent radii, which at a saddle can be a mere contact. Energies count from the surface before the step, with any arriving gas far away. An imaginary wavenumber is from DFT's curvature along a direction that the optimiser's model gave, so its size is a lower limit. Atoms' moments are Hirshfeld's. Where a molecule has no bound empty level, its LUMO is a state of its box. The dipole is the whole cell's, and is positive where its positive end is on top. Lists of vibrations hold the other atoms still, and so can give a smaller imaginary one. Positions are those of the molecule and the atoms that hold it, with the vacuum along +z."}, "known_errors": ["This method's transition states missed our check against measurements: r²SCAN+rVV10 put 18 of 19, mostly of small molecules on silicon and metals, lower against the gas than experiments do, and was off by 0.38 eV on average (76% of their mean size, or 3.7 decades in a rate at 250 °C), and rev-vdW-DF2 by 0.30 eV (59%). A second check judged r²SCAN+rVV10's mean errors by pass marks that we fixed beforehand. Its measurements are mostly of small molecules, and its desorptions mostly of weakly bound ones, near 200 K. The 55 free-energy barriers to desorption from metals were 22% off, mostly too high, which passes, but is no better than guessing one value for all (rev-vdW-DF2 was 30% off, mostly too low, and misses). Without Au and Ag r²SCAN+rVV10's error is 32%, which would miss. The 31 on bare oxides and graphite were 18% off, which passes (rev-vdW-DF2 was 29% off, and misses). The 20 prefactors of desorption were 1.5 decades off, mostly too high, which only just passes, but is no better than guessing one value for all. The 16 free-energy barriers to a first reaction on metals were 26% off, mostly too low, which misses (rev-vdW-DF2 was 26% off, mostly too low, and misses). The 14 free-energy barriers to a layer's decomposition on metals were 51% off, mostly too high, which misses, and is no better than guessing one value for all (rev-vdW-DF2 was 50% off, and misses). The worst was four times too high, in a perfect layer that left its fragments no free site, and 3 more layers gave no value. The 10 chances that a precursor reacts at a collision were 4.2 decades off, too high in 8, which misses, and is no better than guessing one value for all (rev-vdW-DF2 was 4.0 decades off, too high in 8, and misses). About half of those references are our estimates from the dose that saturates a face, whereas the calculation is for its best site. The 12 chances that H₂ or CH₄ reacts at a collision with a metal were 1.6 decades off, too high in 12, which passes (rev-vdW-DF2 was 1.0 decades off, too high in 10, and passes). The 43 full layers' densities were 27% off, which misses. On metals the outcome was right for 42 of 43 molecules that react on heating, and 18 of 27 that leave whole, which misses. Another 5 of its slowest cases hadn't ended. No rate was checked for a precursor of Mo, Ru or Hf, on a native oxide, or for any precursor on a layer.", "In r²SCAN+rVV10, 39 bound states moved by 0.02 eV on average (1% of the binding), and by 0.2 eV at most. The tops of 34 fastest reactions moved by 0.11 eV (11% of the barrier): four were lower by 0.1 to 0.5 eV, and three were higher, the worst by 0.8 and 1.2 eV. Once a slower reaction's top fell by 0.5 eV, which made it the fastest. Both searches share their potentials and their rules for sites, so they can miss the same path.", "Outside the rates, energies are electronic ones, extrapolated to no smearing, with no zero-point, thermal or entropy terms and no spin–orbit coupling. They hold for this slab and coverage, and the slab's size wasn't varied for this case.", "The face is one ideal slab, without steps, defects or impurities other than any that its description names, and it carries one such molecule in each cell.", "These are calculated steps on ideal slabs, and no forecast of whether or where a film grows, even where the methods agree. A rule that we built on such steps called 22 of 50 published cases of selective deposition rightly (44%), where always saying “no selectivity” gets 25."], "doubts": ["The full, ordered layer is an idealised ending.", "Some of these results are doubtful; see the notes after them."], "binding": {"value": {"quantity": "adsorption energy, which is negative where it binds. With its sign turned it's the barrier to desorption, if none lies in the way of adsorption", "eV": {"r²SCAN+rVV10": -2.89, "optB88-vdW": -2.58, "rev-vdW-DF2": -2.34, "RPBE": -1.41}, "agreement": "The slab's 3 methods with dispersion agree on the sign, and span 0.55 eV, or 19% of r²SCAN+rVV10's value. RPBE, without dispersion, has the same sign as r²SCAN+rVV10."}, "relaxed_poses_above_the_lowest_in_r²SCAN+rVV10_eV": "0.00, 0.00, 0.00, 0.38, 0.38, 0.40. These are the relaxations' own energies, before any search for a lower magnetic state.", "held_by": "its charge, as an ion, with 7 hydrogen bonds between its Cl and the face's H", "shortest_distances_Å": {"its Cl to the face's H": 2.48}, "its_most_stretched_bond": "Mo–Cl, by 3%", "states": {"the surface alone": {"bonded_neighbours_Å": {"H98": "N97 1.01", "H106": "N105 1.01"}, "bader_charges_e": {"H98": 0.35, "H106": 0.35}, "work_function_eV": 2.49, "dipole_e_Å": 1.76}, "the free molecule": {"bonded_neighbours_Å": {"Mo121": "O122 1.65, Cl126 2.29, Cl123 2.29, Cl125 2.29, Cl124 2.29", "Cl124": "Mo121 2.29", "Cl125": "Mo121 2.29"}, "bader_charges_e": {"Mo121": 2.39, "Cl124": -0.44, "Cl125": -0.44}, "homo_lumo_gap_eV": {"r²SCAN+rVV10": 1.66}}, "the bound molecule": {"bonded_neighbours_Å": {"H98": "N97 1.02", "H106": "N105 1.02", "Mo121": "O122 1.64, Cl126 2.36, Cl125 2.37, Cl124 2.37, Cl123 2.37", "Cl124": "Mo121 2.37", "Cl125": "Mo121 2.37"}, "bader_charges_e": {"H98": 0.42, "H106": 0.42, "Mo121": 2.19, "Cl124": -0.59, "Cl125": -0.59, "sum over the atoms from the gas": -0.84}, "moments_muB": {"cell": 1.0, "H98": 0.0, "H106": 0.0, "Mo121": 0.84, "Cl124": 0.05, "Cl125": 0.05}, "work_function_eV": 5.49, "dipole_e_Å": 0.22}}, "vibrations": {"method": "r²SCAN+rVV10, harmonic, with imaginary wavenumbers written as negative", "moving_atoms": "Cl4MoO", "zero_point_energy_less_the_reactants_eV": 0.0, "wavenumbers_per_cm": [1066, 355, 354, 344, 272, 230, 229, 184, 162, 159, 156, 92, 76, 73, 66, 23, 18, 15]}, "positions_Å": "N97 -7.76 7.47 15.33; H98 -7.85 7.43 16.35; N105 -5.17 8.97 15.33; H106 -5.07 8.98 16.35; Mo121 -6.46 8.26 19.05; O122 -6.47 8.26 20.70; Cl123 -6.11 10.50 18.37; Cl124 -8.71 8.61 18.39; Cl125 -4.21 7.91 18.41; Cl126 -6.81 6.02 18.39"}, "reactions": [{"sort": "exchange of its Cl with the face's N–H", "equation": "N–H* + MoOCl₄ → N–MoOCl₃* + HCl", "reacting_bonds": {"where_the_path's_search_began": "at an NH bonded to three Ti, with that group's own hydrogen", "bonds_to_form": ["H106–Cl126", "Mo121–N105"], "bonds_to_break": ["N105–H106"], "bonds_free_to_break_or_stay": ["Mo121–Cl126"]}, "outcome": "Two saddles were found on the path. The product has a lower form, which a learned potential found and DFT relaxed, and the way to it wasn't calculated.", "doubts": ["Some of these results are doubtful; see the notes after them."], "values": [{"quantity": "barrier, from the bound molecule to the highest saddle", "eV": {"r²SCAN+rVV10": 2.34, "optB88-vdW": 2.16, "rev-vdW-DF2": 2.17, "RPBE": 2.02}, "agreement": "The slab's 3 methods with dispersion span 0.18 eV, or 8% of r²SCAN+rVV10's value."}, {"quantity": "energy of the highest saddle, from the reactants apart", "eV": {"r²SCAN+rVV10": -0.55, "optB88-vdW": -0.42, "rev-vdW-DF2": -0.18, "RPBE": 0.61}, "agreement": "The slab's 3 methods with dispersion agree on the sign, and span 0.37 eV, or 67% of r²SCAN+rVV10's value. RPBE, without dispersion, has the opposite sign to r²SCAN+rVV10."}, {"quantity": "reaction energy with all the products on the surface, from the reactants apart", "eV": {"r²SCAN+rVV10": -1.39, "optB88-vdW": -1.16, "rev-vdW-DF2": -0.95, "RPBE": 0.22}, "agreement": "The slab's 3 methods with dispersion agree on the sign, and span 0.44 eV, or 32% of r²SCAN+rVV10's value. RPBE, without dispersion, has the opposite sign to r²SCAN+rVV10."}, {"quantity": "reaction energy with the by-product in the gas, from the reactants apart", "eV": {"r²SCAN+rVV10": -0.92, "optB88-vdW": -0.69, "rev-vdW-DF2": -0.54, "RPBE": 0.26}, "agreement": "The slab's 3 methods with dispersion agree on the sign, and span 0.38 eV, or 41% of r²SCAN+rVV10's value. RPBE, without dispersion, has the opposite sign to r²SCAN+rVV10."}, {"quantity": "the same, with the product in its settled form", "eV": {"r²SCAN+rVV10": -1.45, "optB88-vdW": -1.27, "rev-vdW-DF2": -1.13, "RPBE": -0.17}, "agreement": "The slab's 3 methods with dispersion agree on the sign, and span 0.32 eV, or 22% of r²SCAN+rVV10's value. RPBE, without dispersion, has the same sign as r²SCAN+rVV10."}, {"quantity": "desorption energy of the by-product, which includes the surface's relaxation afterwards, with no barrier searched for", "eV": {"r²SCAN+rVV10": 0.46, "optB88-vdW": 0.47, "rev-vdW-DF2": 0.41, "RPBE": 0.04}, "agreement": "The slab's 3 methods with dispersion agree on the sign, and span 0.06 eV, or 13% of r²SCAN+rVV10's value. RPBE, without dispersion, has the same sign as r²SCAN+rVV10."}], "notes": ["Where two minima follow each other on the path, the saddle between them wasn't located. They can differ in conformation or in bonding."], "states": [{"state": "the path's start", "is": "a minimum", "energy_eV": -2.46, "lengths_Å": {"H106–Cl126": 2.44, "Mo121–N105": 4.08, "N105–H106": 1.02, "Mo121–Cl126": 2.4}}, {"state": "intermediate 1", "is": "a minimum", "energy_eV": -2.46, "lengths_Å": {"H106–Cl126": 2.55, "Mo121–N105": 3.87, "N105–H106": 1.02, "Mo121–Cl126": 2.42}, "bonded_neighbours_Å": {"N105": "H106 1.02, Ti73 2.00, Ti74 2.01, Ti83 2.02", "H106": "N105 1.02", "Mo121": "O122 1.67, Cl124 2.29, Cl123 2.30, Cl125 2.39, Cl126 2.42", "Cl126": "Mo121 2.42"}, "bader_charges_e": {"N105": -1.46, "H106": 0.42, "Mo121": 2.19, "Cl126": -0.62}, "moments_muB": {"cell": -1.0, "N105": 0.0, "H106": 0.0, "Mo121": -0.8, "Cl126": -0.04}, "work_function_eV": 6.01, "dipole_e_Å": -0.05}, {"state": "saddle 1", "is": "a saddle", "energy_eV": -0.55, "lengths_Å": {"H106–Cl126": 1.29, "Mo121–N105": 4.0, "N105–H106": 3.07, "Mo121–Cl126": 2.69}, "angles_deg": {"N105–H106–Cl126": 132, "Mo121–Cl126–H106": 88, "H106–N105–Mo121": 47, "Cl126–Mo121–N105": 71}, "imaginary_wavenumber_per_cm": 99, "bonded_neighbours_Å": {"N105": "Ti83 1.91, Ti73 1.91, Ti74 1.91", "H106": "Cl126 1.29", "Mo121": "O122 1.67, Cl124 2.28, Cl123 2.35, Cl125 2.35, Cl126 2.69", "Cl126": "H106 1.29, Mo121 2.69"}, "bader_charges_e": {"N105": -1.41, "H106": 0.34, "Mo121": 2.03, "Cl126": -0.28}, "moments_muB": {"cell": 0.48, "N105": 0.0, "H106": 0.0, "Mo121": 0.39, "Cl126": 0.0}, "work_function_eV": 4.79, "dipole_e_Å": 0.57}, {"state": "intermediate 2", "is": "a minimum", "energy_eV": -0.61, "lengths_Å": {"H106–Cl126": 1.3, "Mo121–N105": 4.02, "N105–H106": 4.75, "Mo121–Cl126": 2.56}}, {"state": "intermediate 3", "is": "a minimum", "energy_eV": -0.62, "lengths_Å": {"H106–Cl126": 1.3, "Mo121–N105": 3.79, "N105–H106": 5.35, "Mo121–Cl126": 2.56}}, {"state": "saddle 2", "is": "a saddle", "energy_eV": -0.68, "lengths_Å": {"H106–Cl126": 1.29, "Mo121–N105": 3.2, "N105–H106": 4.71, "Mo121–Cl126": 2.88}, "angles_deg": {"N105–H106–Cl126": 81, "Mo121–Cl126–H106": 82, "H106–N105–Mo121": 39, "Cl126–Mo121–N105": 101}, "imaginary_wavenumber_per_cm": 38, "bonded_neighbours_Å": {"N105": "Ti83 1.92, Ti74 1.92, Ti73 1.93", "H106": "Cl126 1.29", "Mo121": "O122 1.67, Cl124 2.27, Cl123 2.33, Cl125 2.41, Cl126 2.88", "Cl126": "H106 1.29, Mo121 2.88"}, "bader_charges_e": {"N105": -1.43, "H106": 0.35, "Mo121": 2.05, "Cl126": -0.32}, "moments_muB": {"cell": 1.57, "N105": 0.0, "H106": 0.0, "Mo121": 1.27, "Cl126": 0.02}, "work_function_eV": 4.88, "dipole_e_Å": 0.53}, {"state": "the path's end", "is": "a minimum", "energy_eV": -1.39, "lengths_Å": {"H106–Cl126": 1.32, "Mo121–N105": 2.14, "N105–H106": 4.73, "Mo121–Cl126": 3.82}, "bonded_neighbours_Å": {"N105": "Ti74 2.00, Ti83 2.07, Ti73 2.08, Mo121 2.14", "H106": "Cl126 1.32", "Mo121": "O122 1.67, N105 2.14, Cl123 2.31, Cl125 2.35, Cl124 2.43", "Cl126": "H106 1.32"}, "bader_charges_e": {"N105": -1.54, "H106": 0.37, "Mo121": 2.2, "Cl126": -0.42}, "moments_muB": {"cell": 0.94, "N105": 0.04, "H106": 0.0, "Mo121": 0.78, "Cl126": 0.0}, "work_function_eV": 5.5, "dipole_e_Å": 0.21}, {"state": "the surface after the step", "is": "a minimum", "lengths_Å": {"Mo121–N105": 2.22}, "bonded_neighbours_Å": {"N105": "Ti74 2.00, Ti83 2.07, Ti73 2.07, Mo121 2.22", "Mo121": "O122 1.67, N105 2.22, Cl125 2.35, Cl123 2.35, Cl124 2.35"}, "bader_charges_e": {"N105": -1.54, "Mo121": 2.2}, "moments_muB": {"cell": 0.95, "N105": 0.03, "Mo121": 0.79}, "work_function_eV": 5.31, "dipole_e_Å": 0.31}, {"state": "the leaving gas", "is": "a molecule of HCl", "lengths_Å": {"H106–Cl126": 1.28}, "bonded_neighbours_Å": {"H106": "Cl126 1.28", "Cl126": "H106 1.28"}, "bader_charges_e": {"H106": 0.29, "Cl126": -0.29}, "homo_lumo_gap_eV": {"r²SCAN+rVV10": 7.77}}, {"state": "the settled product", "bonded_neighbours_Å": {"N105": "Mo121 1.96, Ti74 2.07, Ti83 2.07, Ti73 2.14", "Mo121": "O122 1.68, N105 1.96, Cl124 2.37, Cl123 2.44, Cl125 2.45"}, "bader_charges_e": {"N105": -1.52, "Mo121": 2.23}, "moments_muB": {"cell": 0.83, "N105": 0.03, "Mo121": 0.68}, "work_function_eV": 5.41, "dipole_e_Å": 0.26}], "vibrations_at_its_top": {"method": "r²SCAN+rVV10, harmonic, with imaginary wavenumbers written as negative", "moving_atoms": "H3Cl4MoNO", "zero_point_energy_less_the_reactants_eV": -0.09, "wavenumbers_per_cm": [3354, 3347, 2798, 997, 659, 648, 610, 557, 546, 530, 525, 485, 402, 335, 328, 267, 183, 159, 147, 137, 128, 101, 87, 60, 52, 46, 24, 18, 11, -126]}, "positions_Å": {"saddle 1": "Ti73 0.84 -1.45 14.37; Ti74 0.84 1.45 14.37; Ti83 -1.67 0.00 14.38; N105 0.00 0.00 15.29; H106 -1.16 0.31 18.12; Mo121 1.50 -0.67 18.94; O122 1.20 -1.96 17.91; Cl123 3.82 -0.57 18.63; Cl124 1.62 -1.13 21.17; Cl125 1.24 1.58 18.32; Cl126 -1.18 -0.49 19.13", "the surface after the step": "Ti73 0.85 -1.47 14.37; Ti74 0.84 1.46 14.40; Ti83 -1.70 0.00 14.37; N105 0.02 0.03 15.52; Mo121 -0.09 -0.15 17.73; O122 -0.92 -1.59 17.66; Cl123 2.24 -0.17 18.02; Cl124 -0.06 -0.10 20.08; Cl125 -1.27 1.85 18.02"}, "notes_on_the_results": {"doubts": ["A lower electronic state turned up at the path's start, intermediate 1 and the path's end, and was relaxed there. The path itself was followed in a higher one.", "At saddle 1 none of the step's own bonds is clearly forming or breaking: each is either well beyond a bond's length or little changed by the unstable mode, in which H106 moves most. So it's either a very loose saddle or that of another motion on the way, such as a group's turning. Values that rest on it are this path's, and a better path may lie lower.", "The single point of saddle 1, whose energy is the one used, lies 0.06 eV below the run that made its structure, so the two are probably in different electronic states.", "The single point of intermediate 2 has a force of 0.10 eV/Å, where the run that made its structure had 0.02. That run had no spin, and the single point has moments.", "The single point of intermediate 3 has a force of 0.10 eV/Å, where the run that made its structure had 0.01. That run had no spin, and the single point has moments.", "The single point of saddle 2, whose energy is the one used, lies 0.17 eV below the run that made its structure, so the two are probably in different electronic states."]}}, {"sort": "addition of the face's N–H to its oxo ligand", "equation": "N–H* + MoOCl₄ → N–MoCl₄(OH)*", "reacting_bonds": {"where_the_path's_search_began": "at an NH bonded to three Ti, with that group's own hydrogen, from a start that also touches an NH bonded to three Ti", "bonds_to_form": ["H102–O122", "Mo121–N101"], "bonds_to_break": ["N101–H102"], "pairs_that_the_search_drew_together": ["Mo121–N95"]}, "outcome": "Two saddles were found on the path.", "values": [{"quantity": "barrier, from the bound molecule to the highest saddle", "eV": {"r²SCAN+rVV10": 1.29, "optB88-vdW": 1.49, "rev-vdW-DF2": 1.53, "RPBE": 1.71}, "agreement": "The slab's 3 methods with dispersion span 0.24 eV, or 19% of r²SCAN+rVV10's value."}, {"quantity": "energy of the highest saddle, from the reactants apart", "eV": {"r²SCAN+rVV10": -1.59, "optB88-vdW": -1.09, "rev-vdW-DF2": -0.82, "RPBE": 0.3}, "agreement": "The slab's 3 methods with dispersion agree on the sign, and span 0.77 eV, or 48% of r²SCAN+rVV10's value. RPBE, without dispersion, has the opposite sign to r²SCAN+rVV10."}, {"quantity": "reaction energy with all the products on the surface, from the reactants apart", "eV": {"r²SCAN+rVV10": -1.64, "optB88-vdW": -1.12, "rev-vdW-DF2": -0.85, "RPBE": 0.33}, "agreement": "The slab's 3 methods with dispersion agree on the sign, and span 0.79 eV, or 48% of r²SCAN+rVV10's value. RPBE, without dispersion, has the opposite sign to r²SCAN+rVV10."}], "notes": ["Where two minima follow each other on the path, the saddle between them wasn't located. They can differ in conformation or in bonding."], "states": [{"state": "saddle 1", "is": "a saddle", "energy_eV": -1.59, "lengths_Å": {"H102–O122": 1.07, "Mo121–N101": 3.85, "N101–H102": 1.46, "Mo121–N95": 3.71}, "angles_deg": {"N101–H102–O122": 163, "H102–N101–Mo121": 21}, "imaginary_wavenumber_per_cm": 359, "bonded_neighbours_Å": {"N95": "H96 1.02, Ti81 2.00, Ti82 2.02, Ti78 2.02", "N101": "Ti80 1.92, Ti81 1.94, Ti84 1.96", "H102": "O122 1.07", "Mo121": "O122 1.81, Cl126 2.24, Cl123 2.32, Cl124 2.39, Cl125 2.41", "O122": "H102 1.07, Mo121 1.81"}, "bader_charges_e": {"N95": -1.46, "N101": -1.46, "H102": 0.61, "Mo121": 2.08, "O122": -1.04, "sum over the atoms from the gas": -1.21}, "moments_muB": {"cell": 1.59, "N95": 0.0, "N101": -0.01, "H102": 0.01, "Mo121": 1.28, "O122": 0.01}, "work_function_eV": 5.69, "dipole_e_Å": 0.11}, {"state": "the path's end", "is": "a minimum", "energy_eV": -1.64, "lengths_Å": {"H102–O122": 0.97, "Mo121–N101": 2.58, "N101–H102": 4.05, "Mo121–N95": 4.06}, "bonded_neighbours_Å": {"N95": "H96 1.03, Ti81 1.99, Ti78 1.99, Ti82 2.04", "N101": "Ti81 1.96, Ti84 1.97, Ti80 1.98, Mo121 2.58", "H102": "O122 0.97", "Mo121": "O122 1.92, Cl126 2.31, Cl124 2.40, Cl125 2.41, Cl123 2.41, N101 2.58", "O122": "H102 0.97, Mo121 1.92"}, "bader_charges_e": {"N95": -1.48, "N101": -1.49, "H102": 0.6, "Mo121": 2.03, "O122": -1.11, "sum over the atoms from the gas": -1.38}, "moments_muB": {"cell": 1.95, "N95": 0.0, "N101": 0.01, "H102": 0.02, "Mo121": 1.61, "O122": 0.0}, "work_function_eV": 6.0, "dipole_e_Å": -0.05}]}], "rates": {"about": "Rates are by transition-state theory, from each named method's energies on r²SCAN+rVV10's structures, with a value for each temperature. The spread is the range of the methods' logarithms. rev-vdW-DF2 and optB88-vdW are close kin, so their agreement shows little. Gases are ideal, with their translation, rigid rotation, symmetry number and spin. Calculated vibrations are r²SCAN+rVV10's harmonic ones, of the whole molecule and of the surface's light atoms that it engages. A small imaginary one counts as real, and any under 50 cm⁻¹ is raised to that. Every site is taken to cover 0.2 nm², to match the calculated one, to ignore its neighbours and to trap each molecule that strikes it while it's empty. Desorption follows from that by detailed balance. “At once” marks a constant over kT/h, about 10¹³ s⁻¹, where this theory fails and no spread is given. A reaction's rate is how fast an unreacted site is converted for good, if that were its only reaction. A product can fall back until its by-product leaves, or until a further step uses it up, which is assumed to take a second. Only the time that a site spends unreacted is counted, so a rate can exceed that step's. The rate includes the wait for a molecule, so it can't exceed the collisions, and methods that all reach that limit may still differ on the barrier. Tunnelling, other conformers and a weakly bound molecule's free gliding are left out, so the spread isn't the whole error. These are single steps on an ideal face, and not rates of growth.", "celsius": [150, 250, 350, 450], "gas_pressure_Pa": 10, "log10_collisions_with_a_site_per_second": [4.2, 4.2, 4.1, 4.1], "the_whole_molecule": {"vibrations": "calculated", "entropy_of_adsorption_J_per_mol_K_at_250_C_and_1_bar": -168, "desorption": {"log10_prefactor_per_second_at_250_C": 16.7, "arrhenius_activation_energy_eV_at_250_C": {"r²SCAN+rVV10": 2.78, "rev-vdW-DF2": 2.23, "optB88-vdW": 2.47}, "log10_rate_constant_per_second": {"r²SCAN+rVV10": [-16.4, -10.0, -5.7, -2.7], "rev-vdW-DF2": [-9.9, -4.8, -1.4, 1.1], "optB88-vdW": [-12.7, -7.1, -3.3, -0.5], "spread": [6.5, 5.2, 4.3, 3.8]}}, "log10_share_of_sites_taken_if_it_did_not_react": {"r²SCAN+rVV10": [0.0, 0.0, 0.0, 0.0], "rev-vdW-DF2": [0.0, 0.0, 0.0, 0.0], "optB88-vdW": [0.0, 0.0, 0.0, 0.0], "spread": [0.0, 0.0, 0.0, 0.0]}}, "reactions": [{"equation": "N–H* + MoOCl₄ → N–MoOCl₃* + HCl", "vibrations": "calculated", "over_its_transition_state_from_the_bound_molecule": {"log10_prefactor_per_second_at_250_C": 14.1, "arrhenius_activation_energy_eV_at_250_C": {"r²SCAN+rVV10": 2.28, "rev-vdW-DF2": 2.11, "optB88-vdW": 2.11}, "log10_rate_constant_per_second": {"r²SCAN+rVV10": [-13.1, -7.9, -4.4, -1.8], "rev-vdW-DF2": [-11.1, -6.3, -3.0, -0.6], "optB88-vdW": [-11.0, -6.2, -3.0, -0.6], "spread": [2.1, 1.7, 1.4, 1.2]}}, "log10_reverse_rate_constant_per_second": {"r²SCAN+rVV10": [3.6, 5.5, 6.8, 7.8], "rev-vdW-DF2": [4.4, 6.2, 7.4, 8.3], "optB88-vdW": [4.8, 6.5, 7.6, 8.5], "spread": [1.2, 1.0, 0.8, 0.7]}, "desorption_of_its_by_product": {"log10_prefactor_per_second_at_250_C": 14.8, "arrhenius_activation_energy_eV_at_250_C": {"r²SCAN+rVV10": 0.39, "rev-vdW-DF2": 0.34, "optB88-vdW": 0.39}, "log10_rate_constant_per_second": {"r²SCAN+rVV10": [10.1, 11.0, 11.6, 12.0], "rev-vdW-DF2": [10.7, 11.5, 12.0, 12.4], "optB88-vdW": [10.1, 11.0, 11.6, 12.0], "spread": [0.6, 0.5, 0.4, 0.4]}}, "log10_chance_that_a_colliding_molecule_reacts_before_it_leaves": {"r²SCAN+rVV10": [0.0, 0.0, 0.0, -0.1], "rev-vdW-DF2": [-1.2, -1.5, -1.7, -1.8], "optB88-vdW": [0.0, -0.1, -0.2, -0.3], "spread": [1.2, 1.5, 1.7, 1.7]}, "log10_rate_per_site_per_second_if_it_were_the_only_reaction": {"r²SCAN+rVV10": [-13.1, -7.9, -4.4, -1.8], "rev-vdW-DF2": [-11.1, -6.3, -3.0, -0.6], "optB88-vdW": [-11.0, -6.2, -3.0, -0.6], "spread": [2.1, 1.7, 1.4, 1.2]}}, {"equation": "N–H* + MoOCl₄ → N–MoCl₄(OH)*", "note": "By r²SCAN+rVV10 at 150 °C its product mostly falls back, so its rate rests on the assumed further step, and would be higher if that is quicker.", "vibrations": "calculated", "over_its_transition_state_from_the_bound_molecule": {"log10_prefactor_per_second_at_250_C": 13.0, "log10_rate_constant_per_second": {"r²SCAN+rVV10": [-1.3, 1.4, 3.3, 4.6], "rev-vdW-DF2": [-4.1, -0.9, 1.4, 3.0], "optB88-vdW": [-3.7, -0.5, 1.7, 3.2], "spread": [2.8, 2.3, 1.9, 1.6]}}, "log10_rate_per_site_per_second_if_it_were_the_only_reaction": {"r²SCAN+rVV10": [-15.0, -12.2, -10.4, -9.0], "rev-vdW-DF2": [-17.9, -14.6, -12.3, -10.7], "optB88-vdW": [-17.6, -14.3, -12.1, -10.5], "spread": [2.9, 2.4, 1.9, 1.7]}}]}, "notes_on_the_results": {"doubts": ["The bound molecule is an ion, with a Bader charge of -0.8 e and no bond to the face. Its periodic images repel it, so a lone one would bind more strongly."]}, "run_times": ["placing of the adsorbate's starts, by geometry alone: 4 s on 4 vCPUs (AMD EPYC).", "relaxations with a learned potential, and not DFT, 2 runs (126 atoms): 2 to 36 s each on one shared H100.", "anneals by molecular dynamics, and relaxations with a learned potential, and not DFT, 3 runs (124 to 126 atoms): 37 to 86 s each on one shared H100.", "search for poses with the learned potential PET-MAD-S 1.6.0 and D3 (126 atoms): 1,323 s on 16 vCPUs (AMD EPYC).", "r²SCAN+rVV10 relaxation, with the learned potential PET-MAD choosing the steps, 10 runs (120 to 126 atoms): 131 to 665 s each on 16 vCPUs (AMD EPYC, Intel Xeon).", "r²SCAN+rVV10 single point, with a search for lower electronic states, 16 runs (120 to 126 atoms): 639 to 5,733 s each on 16 vCPUs (AMD EPYC, Intel Xeon).", "r²SCAN+rVV10 relaxation of a molecule in the DFT code, with the learned potential PET-MAD choosing the steps, 2 runs (2 to 6 atoms): 17 to 19 s each on 8 vCPUs (AMD EPYC).", "r²SCAN+rVV10 single point of a molecule in the DFT code, with a search for lower electronic states, 2 runs (2 to 6 atoms): 16 to 23 s each on 8 vCPUs (AMD EPYC).", "r²SCAN+rVV10 relaxation, with the learned potential PET-MAD choosing the steps, 6 runs (124 to 126 atoms): 500 to 1,490 s each on 32 vCPUs (AMD EPYC, Intel Xeon).", "r²SCAN+rVV10 single point, with a search for lower electronic states, 12 runs (124 to 126 atoms): 267 to 1,145 s each on 32 vCPUs (AMD EPYC, Intel Xeon).", "search for the step's paths with the learned potential PET-MAD and D3(BJ), 2 runs (126 atoms): 3,091 to 4,766 s each on 16 vCPUs (AMD EPYC).", "r²SCAN+rVV10 search for saddles and their ends in the DFT code, with the learned potential PET-MAD choosing the steps, 4 runs (126 atoms): 7,865 to 54,040 s each on 32 vCPUs (AMD EPYC, Intel Xeon).", "rev-vdW-DF2 single point of a molecule in the DFT code, with a search for lower electronic states, 2 runs (2 to 6 atoms): 11 to 56 s each on 8 vCPUs (AMD EPYC, Intel Xeon).", "optB88-vdW single point of a molecule in the DFT code, with a search for lower electronic states, 2 runs (2 to 6 atoms): 11 to 19 s each on 8 vCPUs (AMD EPYC).", "RPBE single point of a molecule in the DFT code, with a search for lower electronic states, 2 runs (2 to 6 atoms): 6 to 34 s each on 8 vCPUs (AMD EPYC, Intel Xeon).", "rev-vdW-DF2 single point, with a search for lower electronic states (120 atoms): 363 s on 16 vCPUs (AMD EPYC).", "optB88-vdW single point, with a search for lower electronic states (120 atoms): 296 s on 16 vCPUs (AMD EPYC).", "RPBE single point, with a search for lower electronic states (120 atoms): 544 s on 16 vCPUs (AMD EPYC).", "rev-vdW-DF2 single points on 4 structures in the DFT code, with a search for lower electronic states (126 atoms): 1,971 s on 32 vCPUs (Intel Xeon).", "optB88-vdW single points on 4 structures in the DFT code, with a search for lower electronic states (126 atoms): 1,198 s on 32 vCPUs (AMD EPYC).", "RPBE single points on 4 structures in the DFT code, with a search for lower electronic states (126 atoms): 1,530 s on 32 vCPUs (Intel Xeon).", "rev-vdW-DF2 single point, with a search for lower electronic states, 2 runs (124 to 126 atoms): 196 to 279 s each on 32 vCPUs (AMD EPYC).", "optB88-vdW single point, with a search for lower electronic states, 2 runs (124 to 126 atoms): 504 to 747 s each on 32 vCPUs (Intel Xeon).", "RPBE single point, with a search for lower electronic states, 2 runs (124 to 126 atoms): 630 to 1,025 s each on 32 vCPUs (Intel Xeon).", "rev-vdW-DF2 single points on 5 structures in the DFT code, with a search for lower electronic states (126 atoms): 3,310 s on 32 vCPUs (Intel Xeon).", "optB88-vdW single points on 5 structures in the DFT code, with a search for lower electronic states (126 atoms): 2,942 s on 32 vCPUs (Intel Xeon).", "RPBE single points on 5 structures in the DFT code, with a search for lower electronic states (126 atoms): 1,798 s on 32 vCPUs (Intel Xeon).", "r²SCAN+rVV10 force constants by finite differences in the DFT code, 5 runs (124 to 126 atoms): 3,026 to 6,273 s each on 32 vCPUs (AMD EPYC, Intel Xeon).", "r²SCAN+rVV10 force constants by finite differences in the DFT code, 2 runs (2 to 6 atoms): 33 to 155 s each on 8 vCPUs (AMD EPYC).", "r²SCAN+rVV10 force constants by finite differences in the DFT code, 6 runs (120 to 126 atoms): 520 to 6,547 s each on 16 vCPUs (AMD EPYC, Intel Xeon)."]}